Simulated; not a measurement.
{"formula": "Y5Rh", "space_group": "C2/m", "property": "Bader charges", "method": {"name": "r²SCAN, with Bader's analysis of the density", "program": "our DFT code", "known_error": "In our tests on over 100 crystals, our DFT code's and VASP's mean charges of an element differed by 0.01 e in the median, and by about 0.3 e at most, in perchlorates, where our DFT code's match a calculation with all the electrons."}, "notes": ["Sites are numbered by element in the order of the structure's list, and are given only where an element's atoms differ by 0.05 e or more.", "A Bader charge is not an oxidation state: in a salt it's usually smaller, and in an alloy it also counts how the atoms share the space.", "Our own script averages the atoms' charges, and gives any maximum of the density on a bond between two like atoms of a non-metal or metalloid to those atoms.", "The remaining notes are on the crystal's structure and ground state.", "r²SCAN can give a metal moments that are too large, or that the real one lacks, and can choose the wrong order."], "caution": "Some of these results are doubtful; see the notes after them.", "structure": {"cell": {"a": 12.206, "b": 3.623, "c": 8.493, "beta": 111.86}, "sites": [["Y", "2a", 0, 0, 0], ["Y", "4i", 0.3306, 0, 0.2074], ["Y", "4i", 0.3718, 0, 0.6213], ["Rh", "2c", 0, 0, 0.5]], "relaxed_in": "r²SCAN", "starting_structure": "a calculated one from the Alexandria database"}, "values": {"mean_charges_e": null}, "ground_state": {"method": "r²SCAN", "program": "our DFT code", "energy_above_hull_meV_per_atom": 86, "magnetic_order": "antiferromagnetic"}, "notes_on_the_results": {"notes": ["A run for this analysis departs from the ground state's: a moment differs by 0.71 μB. So one of the two isn't converged, or they are in different states. For that reason its figures, which follow, don't count as the crystal's values.", "Bader charges, in e, as each element's mean: Y +0.54 and Rh −2.72.", "Where an element's atoms differ, their charges by site are: Y1 +0.27, Y2 +0.58 and Y3 +0.65.", "The atoms' regions have mean volumes, in Å³, of: Y 27.6 and Rh 36.5."]}, "run_times": {"this_property": ["Our DFT code, r²SCAN single point with Bader charges (12 atoms, 288 k-points, spin-polarised): 15 min on 16 vCPUs (AMD EPYC)."]}}